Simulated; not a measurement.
{"formula": "Y3Al5O12", "space_group": "Ia-3d", "property": "the electronic and static permittivities, Born charges and optical vibrations at Γ", "method": {"name": "the dielectric response, starting from the crystal as relaxed in r²SCAN+D3", "program": "our DFT code", "run_in": "r²SCAN+D3", "as_run": ["Our DFT code calculated the response to a field and the vibrations at Γ by perturbation theory in r²SCAN+D3, for the relaxed crystal."], "by_quantity": ["birefringence: r²SCAN+D3, of the electrons alone, at long wavelengths; in size", "refractive index: r²SCAN+D3, of the electrons alone, at long wavelengths"], "in_general": "Perturbation theory gives the electronic permittivity and, except in most magnets, the Born charges. Where it can't take the ground state's functional, another stands in. Harmonic vibrations give the ions' part. Against measurements, r²SCAN's electronic permittivity was typically 5% off (HSE06's 2%), at worst 31% high or 66% low, and the top frequency 3%. Across 120 crystals, r²SCAN's static permittivity was typically 4% off below 20, and 21% above. Our DFT code gives the electrons' response and force constants. A repeat uses VASP. Our own scripts take slopes where runs give only forces or Berry phases, impose symmetry and sum rules, find the modes, and apply Gonze and Lee's formulas."}, "notes": ["Our DFT code calculated the response to a field and the vibrations at Γ by perturbation theory in r²SCAN+D3, for the relaxed crystal."], "structure": {"cell": {"a": 11.976}, "sites": [["Y", "24c", 0.125, 0, 0.25], ["Al", "16a", 0, 0, 0], ["Al", "24d", 0.375, 0, 0.25], ["O", "96h", 0.0308, 0.0506, 0.6489]], "relaxed_in": "r²SCAN+D3", "starting_structure": "a measured one from the Crystallography Open Database"}, "values": {"electronic_permittivity": 3.4, "static_permittivity": 10.9, "refractive_index": 1.844, "birefringence": 0, "lowest_optical_vibration_at_Γ_in_cm⁻¹": 122, "highest_vibration_at_Γ_without_the_longitudinal_shift_in_cm⁻¹": 876, "highest_vibration_at_Γ_with_the_longitudinal_shift_in_cm⁻¹": 876}, "notes_on_the_results": {"notes": ["Electronic permittivity ε∞, with the ions held: 3.40. Well below the gap and above the vibrations, the mean gives a refractive index of 1.844.", "Born charges in e, as means over directions: Y +3.66, Al1 +3.02 (principal values +2.84, +2.84 and +3.38), Al2 +2.69 (principal values +2.51, +2.51 and +3.03), O −2.09.", "Static permittivity, with the ions free and the cell held: 10.9. Of the 7.46 that the ions add to the mean, 1.51 comes from the vibration at 163 cm⁻¹ (kinetic energy 65% Y, 19% O and 16% Al), 1.08 from that at 458 cm⁻¹ (71% Al and 26% O) and 0.88 from that at 440 cm⁻¹ (64% O and 35% Al). The polar vibrations' mean frequency, weighted by what each adds and taken over inverse squares, is 270 cm⁻¹.", "Optical vibrations at Γ, without the longitudinal shift, run from 122 to 876 cm⁻¹, and number 237. The lowest one's kinetic energy is 82% Y and 12% O, and the highest one's 59% O and 41% Al. With the field that a long polar wave brings, the polar vibrations reach 864 cm⁻¹ at most, so the highest frequency is still the 876 of one that isn't polar."]}, "run_times": {"this_calculation": ["Our DFT code, r²SCAN+D3 DFPT Γ-point phonons, permittivity and Born charges with their ground state (80 atoms, 3×3×3 k-mesh, further k-points of its own for the field's response): 2.4 min on 16 vCPUs (AMD EPYC)."]}}